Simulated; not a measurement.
{"material": "amorphous Sc₀.₈Al₀.₂O₁.₅ on Si", "family": "amorphous insulators on silicon, germanium and other cubic channels", "design": {"channel": "Si", "host": "Sc", "guest": "Al", "share": 0.2, "nitrogen": 0}, "what": "one cell of amorphous Sc₀.₈Al₀.₂O₁.₅", "formula": "Al9Sc35O66", "method": "Quenched from the melt with the learned potential PET-MAD, which also gave the vibrations, and relaxed with its cell in r²SCAN (our DFT code). The gap with vibrations is from one snapshot, so its difference from the gap at rest is noisy. A gap is at Γ. It passes over one filled level for every 20 anions, and up to as many empty ones that are spread over fewer than ten atoms. Our DFT code is version 0.2.0, and VASP is version 6.6.1, in our patched build r10. PET-MAD gives forces in two ways, as the gradient of its energy and by a quicker direct prediction, which needn't agree with it. This cell was quenched with the gradient, and the glasses in the method's own check against measurements with the direct forces. The optical permittivity is from r²SCAN in VASP.", "check_against_measurements": {"summary": "This method failed its check, against internal photoemission from one group on 12 channels and photoemission from seven groups on silicon. Between channels, a change in the insulator's conduction edge over the channel's valence edge was 0.68 eV off (root mean square), where 0.5 was allowed and predicting no change gives 0.70. A change of insulator was 0.69 eV off for electrons, against 0.64, and 0.87 for holes, against 0.92. Without silica, both were about twice as far off as predicting no change. Against internal photoemission, the conduction edges of insulators other than silica lay 0.5 eV too low on silicon, on average, and 0.5 eV too high on germanium. Barriers for holes were 0.7 eV too high on average, and Al₂O₃'s and HfO₂'s on silicon 0.9 to 2.3 eV too high. Nine of the alloy channels weren't compared, SiGe among them. The channel's gap, which the barrier for electrons subtracts, is unchecked, as are the density, the permittivity and the bonds.", "properties": {}}, "caveats": ["By our own rule, a cell is partly crystallised if its cations' strongest Bragg peak is over half a perfect crystal's. Glassy ones have 0.15 to 0.4 of it, and some lie between.", "The hybrid's gaps of these glasses can miss those of real films by about 2 eV either way. Silica's is 9.9 eV against a measured 8.9 (Afanas'ev and Stesmans, 2000)."], "quench_ps": 14.4, "partly_crystallised": false, "density_g_cm3": 3.42, "optical_permittivity_zz": 3.78, "gap_ev": {"r2scan": 4.371, "hse06": 5.598, "dielectric_dependent_pbe0": 6.51, "dielectric_dependent_pbe0_with_vibrations": 6.082}, "cations": {"Al": {"anions_around": 4.222, "median_bond_angstrom": 1.778}, "Sc": {"anions_around": 5.857, "median_bond_angstrom": 2.104}}, "largest_force_left_ev_angstrom": 0.014, "structure_from_learned_potential": {"lattice_angstrom": [[11.188, 0.0, 0.0], [0.0, 11.188, 0.0], [0.0, 0.0, 11.188]], "sites_fractional": [["O", 0.2801, 0.4907, 0.3145], ["O", 0.9132, 0.7983, 0.3963], ["O", 0.6372, 0.3607, 0.0139], ["Sc", 0.4745, 0.2998, 0.0352], ["O", 0.072, 0.0175, 0.7787], ["Al", 0.803, 0.0397, 0.6169], ["O", 0.3548, 0.9387, 0.2945], ["O", 0.7815, 0.2096, 0.1739], ["O", 0.9066, 0.7141, 0.6725], ["Sc", 0.9143, 0.8538, 0.0212], ["O", 0.9429, 0.9633, 0.583], ["Al", 0.9952, 0.7329, 0.2698], ["O", 0.9968, 0.085, 0.3721], ["O", 0.0382, 0.7736, 0.9119], ["Sc", 0.9514, 0.467, 0.3628], ["O", 0.4608, 0.7349, 0.6754], ["Al", 0.3414, 0.2542, 0.7479], ["Sc", 0.8257, 0.1519, 0.3468], ["Sc", 0.757, 0.4857, 0.9596], ["Sc", 0.3388, 0.0944, 0.5407], ["Sc", 0.8548, 0.3171, 0.7201], ["O", 0.147, 0.7664, 0.4903], ["O", 0.6526, 0.606, 0.577], ["Sc", 0.6747, 0.3647, 0.1989], ["O", 0.0955, 0.378, 0.0559], ["O", 0.4527, 0.2315, 0.6341], ["O", 0.6689, 0.7949, 0.3861], ["O", 0.2786, 0.8902, 0.001], ["O", 0.7312, 0.8739, 0.033], ["O", 0.8721, 0.1412, 0.7159], ["O", 0.9942, 0.3057, 0.285], ["Sc", 0.2201, 0.2347, 0.0764], ["O", 0.5152, 0.2617, 0.2101], ["O", 0.8715, 0.7684, 0.1806], ["O", 0.6606, 0.4973, 0.8114], ["O", 0.334, 0.4008, 0.0914], ["Sc", 0.7152, 0.4481, 0.5027], ["Sc", 0.7893, 0.708, 0.5204], ["Sc", 0.4298, 0.3903, 0.3135], ["O", 0.5488, 0.009, 0.1563], ["Sc", 0.2728, 0.831, 0.1718], ["O", 0.3622, 0.6173, 0.8814], ["O", 0.1077, 0.8403, 0.2519], ["O", 0.2526, 0.1332, 0.7069], ["O", 0.5878, 0.6219, 0.001], ["Sc", 0.5843, 0.2288, 0.5008], ["O", 0.6871, 0.3186, 0.6378], ["Sc", 0.5625, 0.3604, 0.7577], ["Sc", 0.2365, 0.0058, 0.8508], ["O", 0.3888, 0.7031, 0.4383], ["O", 0.0537, 0.5881, 0.2709], ["O", 0.1331, 0.5649, 0.8321], ["O", 0.8213, 0.6635, 0.9478], ["Sc", 0.2916, 0.801, 0.5921], ["Al", 0.6869, 0.7378, 0.9788], ["O", 0.8302, 0.4452, 0.1328], ["Sc", 0.486, 0.8193, 0.3434], ["Sc", 0.9252, 0.3013, 0.1053], ["Al", 0.79, 0.8443, 0.2992], ["O", 0.9102, 0.27, 0.9267], ["O", 0.3749, 0.1377, 0.0534], ["O", 0.4221, 0.9391, 0.5558], ["Sc", 0.0604, 0.9175, 0.4268], ["Sc", 0.4781, 0.0024, 0.9892], ["O", 0.9145, 0.0306, 0.0512], ["Sc", 0.2079, 0.6043, 0.4433], ["O", 0.2776, 0.5938, 0.6109], ["O", 0.4422, 0.7475, 0.1867], ["O", 0.2419, 0.6557, 0.0928], ["Sc", 0.9585, 0.1009, 0.894], ["Sc", 0.2162, 0.7268, 0.9141], ["O", 0.0422, 0.2974, 0.7066], ["O", 0.4497, 0.4902, 0.7136], ["Al", 0.0543, 0.3615, 0.5646], ["O", 0.4465, 0.2712, 0.8627], ["O", 0.9068, 0.4633, 0.8291], ["O", 0.4164, 0.9839, 0.8199], ["Sc", 0.4711, 0.5858, 0.5535], ["Al", 0.7153, 0.9396, 0.8531], ["Sc", 0.4163, 0.1013, 0.2413], ["Al", 0.0997, 0.201, 0.3459], ["Sc", 0.0074, 0.8607, 0.7274], ["Sc", 0.4402, 0.5944, 0.1014], ["O", 0.2477, 0.3762, 0.7785], ["O", 0.0807, 0.4914, 0.4885], ["O", 0.6173, 0.8053, 0.8499], ["Sc", 0.9535, 0.6313, 0.8227], ["Sc", 0.7248, 0.0484, 0.1068], ["O", 0.7777, 0.9952, 0.2721], ["O", 0.139, 0.1518, 0.946], ["Sc", 0.5314, 0.6304, 0.8116], ["O", 0.1821, 0.0035, 0.5275], ["O", 0.4378, 0.171, 0.4085], ["O", 0.1358, 0.2454, 0.4949], ["O", 0.6419, 0.0573, 0.9318], ["Al", 0.2891, 0.5284, 0.7593], ["Sc", 0.5178, 0.9012, 0.7018], ["O", 0.5354, 0.4954, 0.2181], ["O", 0.8957, 0.3697, 0.5407], ["O", 0.2212, 0.183, 0.2475], ["Sc", 0.0791, 0.3824, 0.8662], ["O", 0.5214, 0.4237, 0.468], ["O", 0.2084, 0.8312, 0.7537], ["Sc", 0.0743, 0.1134, 0.6293], ["Sc", 0.1855, 0.5035, 0.1611], ["O", 0.8712, 0.9241, 0.8455], ["O", 0.7125, 0.3144, 0.3758], ["O", 0.7288, 0.1078, 0.4963], ["O", 0.6891, 0.9622, 0.6935], ["O", 0.8189, 0.5682, 0.4145]]}, "structure_after_r2scan": {"lattice_angstrom": [[11.099, 0.319, -0.092], [0.319, 11.481, -0.129], [-0.092, -0.129, 10.955]], "sites_fractional": [["O", 0.2715, 0.508, 0.3223], ["O", 0.9058, 0.8004, 0.4038], ["O", 0.6105, 0.3833, 0.9971], ["Sc", 0.45, 0.3175, 0.0313], ["O", 0.0799, 0.0198, 0.8013], ["Al", 0.8085, 0.0426, 0.6155], ["O", 0.3578, 0.9505, 0.2916], ["O", 0.7725, 0.2082, 0.1637], ["O", 0.9096, 0.7162, 0.6721], ["Sc", 0.9277, 0.8627, 0.022], ["O", 0.9534, 0.9662, 0.5883], ["Al", 0.9877, 0.7387, 0.2738], ["O", 0.9954, 0.0739, 0.3659], ["O", 0.0404, 0.7659, 0.9063], ["Sc", 0.937, 0.4645, 0.3289], ["O", 0.4521, 0.729, 0.6829], ["Al", 0.3549, 0.2393, 0.7499], ["Sc", 0.8225, 0.1549, 0.3422], ["Sc", 0.7784, 0.4783, 0.9626], ["Sc", 0.3482, 0.0862, 0.5255], ["Sc", 0.8553, 0.3208, 0.727], ["O", 0.1341, 0.763, 0.5154], ["O", 0.6454, 0.6062, 0.5762], ["Sc", 0.6654, 0.3618, 0.1919], ["O", 0.0766, 0.4064, 0.0664], ["O", 0.4419, 0.2164, 0.6191], ["O", 0.665, 0.8016, 0.3931], ["O", 0.2519, 0.8844, 0.0037], ["O", 0.7411, 0.8775, 0.0116], ["O", 0.8822, 0.1454, 0.7107], ["O", 0.9834, 0.2879, 0.2817], ["Sc", 0.1999, 0.2511, 0.0911], ["O", 0.5039, 0.2689, 0.1974], ["O", 0.8663, 0.7843, 0.1799], ["O", 0.6865, 0.501, 0.8095], ["O", 0.31, 0.3995, 0.1077], ["Sc", 0.7131, 0.4448, 0.5062], ["Sc", 0.785, 0.7013, 0.5213], ["Sc", 0.4182, 0.403, 0.3045], ["O", 0.5452, 0.0354, 0.1134], ["Sc", 0.2713, 0.836, 0.1774], ["O", 0.3745, 0.6094, 0.8939], ["O", 0.1055, 0.8329, 0.2617], ["O", 0.2626, 0.1232, 0.7204], ["O", 0.5953, 0.6434, 0.0016], ["Sc", 0.5803, 0.2336, 0.4998], ["O", 0.6804, 0.3191, 0.6456], ["Sc", 0.587, 0.3622, 0.7941], ["Sc", 0.2521, 0.9788, 0.8503], ["O", 0.378, 0.7066, 0.4495], ["O", 0.0376, 0.5937, 0.2689], ["O", 0.1475, 0.5592, 0.8361], ["O", 0.8364, 0.6494, 0.9565], ["Sc", 0.2918, 0.8124, 0.5861], ["Al", 0.7048, 0.7375, 0.9719], ["O", 0.8258, 0.4356, 0.1472], ["Sc", 0.4787, 0.8242, 0.3659], ["Sc", 0.9227, 0.2846, 0.0929], ["Al", 0.7816, 0.8541, 0.306], ["O", 0.8438, 0.2836, 0.9206], ["O", 0.3487, 0.1596, 0.0339], ["O", 0.4354, 0.9267, 0.5427], ["Sc", 0.0569, 0.9152, 0.436], ["Sc", 0.5028, 0.0731, 0.9412], ["O", 0.9162, 0.0335, 0.0542], ["Sc", 0.1868, 0.5951, 0.463], ["O", 0.2792, 0.5631, 0.6168], ["O", 0.4418, 0.754, 0.2006], ["O", 0.2476, 0.6643, 0.0965], ["Sc", 0.9367, 0.1051, 0.8906], ["Sc", 0.2197, 0.7204, 0.9171], ["O", 0.0524, 0.2976, 0.7095], ["O", 0.4658, 0.4811, 0.7281], ["Al", 0.0452, 0.3521, 0.5581], ["O", 0.4763, 0.2355, 0.8594], ["O", 0.9276, 0.4611, 0.8322], ["O", 0.4367, 0.964, 0.8198], ["Sc", 0.4615, 0.5777, 0.5571], ["Al", 0.7294, 0.929, 0.8427], ["Sc", 0.4129, 0.1034, 0.2234], ["Al", 0.0925, 0.1867, 0.3459], ["Sc", 0.0185, 0.857, 0.7266], ["Sc", 0.4478, 0.6149, 0.098], ["O", 0.2745, 0.365, 0.8089], ["O", 0.0703, 0.4714, 0.4721], ["O", 0.6486, 0.7896, 0.825], ["Sc", 0.9597, 0.6279, 0.8207], ["Sc", 0.7267, 0.0483, 0.0987], ["O", 0.7631, 0.9996, 0.2723], ["O", 0.07, 0.2058, 0.9749], ["Sc", 0.5443, 0.628, 0.8121], ["O", 0.1937, 0.9881, 0.5358], ["O", 0.453, 0.153, 0.397], ["O", 0.1293, 0.2277, 0.4979], ["O", 0.6788, 0.0667, 0.9077], ["Al", 0.3034, 0.5143, 0.7723], ["Sc", 0.5349, 0.8793, 0.6917], ["O", 0.525, 0.4972, 0.2116], ["O", 0.8861, 0.3666, 0.5485], ["O", 0.2202, 0.1797, 0.2533], ["Sc", 0.0931, 0.3864, 0.8721], ["O", 0.513, 0.4207, 0.4656], ["O", 0.216, 0.8284, 0.7579], ["Sc", 0.086, 0.1126, 0.6467], ["Sc", 0.1788, 0.5234, 0.1619], ["O", 0.8859, 0.9265, 0.8407], ["O", 0.7078, 0.3162, 0.3708], ["O", 0.7342, 0.1166, 0.4962], ["O", 0.6999, 0.9557, 0.6804], ["O", 0.8141, 0.5604, 0.415]]}, "run_times": ["r²SCAN and HSE06 on the channel's crystal in our DFT code (8 atoms): 26 s on 16 vCPUs (Intel Xeon).", "melt and quench of the insulator on the channel with PET-MAD, 10 runs (229 atoms): 603 to 1,257 s each on 16 vCPUs (AMD EPYC, Intel Xeon).", "r²SCAN relaxation of the stack in our DFT code, 10 runs (229 atoms): 97 to 356 s each on 16 vCPUs (AMD EPYC, Intel Xeon).", "melt, quench and vibrations of the glass with PET-MAD, on its energy's gradient, 6 runs (110 atoms): 2,398 to 2,670 s each on 4 vCPUs (Intel Xeon).", "r²SCAN relaxation of the glass in our DFT code, 6 runs (110 atoms): 68 to 309 s each on 16 vCPUs (AMD EPYC, Intel Xeon).", "levels of the glass in our DFT code, once with HSE06 and twice with dielectric-dependent PBE0, 6 runs (110 atoms): 219 to 771 s each on 16 vCPUs (AMD EPYC, Intel Xeon)."]}